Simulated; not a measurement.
{"formula": "Gd3Mg3CuAl2", "space_group": "P-62m", "property": "magnetic ground state among collinear orders", "method": {"name": "r²SCAN", "program": "dft", "known_error": "On compounds whose moments are Gd's in our tests, it told rightly whether a magnet has a net moment or is an antiferromagnet in 74 of 88, and gave a net moment to 14 of the 68 antiferromagnets. Its competing phases and elements may have used any of our builds. Put on one zero, their energies agreed within 0.13 meV per atom in nine of ten, but about one magnetic run in fifty ended in another state."}, "notes": ["The moments are spins alone, and a site's is that within a sphere whose radius is about 0.4 of its atom's shortest bond.", "r²SCAN can choose the wrong magnetic order in a metal."], "caution": "Some of these results are doubtful; see the notes after them.", "structure": {"cell": {"a": 7.4, "c": 4.431}, "sites": [["Gd", "3f", 0.4096, 0, 0], ["Mg", "3g", 0.7626, 0, 0.5], ["Cu", "1a", 0, 0, 0], ["Al", "2d", "1/3", "2/3", 0.5]], "relaxed_in": "r²SCAN", "starting_structure": "a calculated one from the Open Quantum Materials Database"}, "values": {"magnetic_order": "antiferromagnetic", "kind_of_order_is_decided_in_this_method": false, "net_moment_μB_per_formula_unit": 0.0, "site_moments_μB": {"Gd": [7.2, -7.2]}, "list_of_orders": [{"order": "the ground state's order (spins opposed in 1/3 of the Gd–Gd pairs at 3.87 Å, all at 4.45 Å and 2/3 at 5.25 Å)", "energy_meV_per_magnetic_atom": -30}, {"order": "spins opposed in 2/3 of the Gd–Gd pairs at 3.87 Å, all at 4.45 Å and 2/3 at 5.25 Å", "energy_meV_per_magnetic_atom": -28}, {"order": "spins opposed in 2/3 of the Gd–Gd pairs at 3.87 Å, all at 4.45 Å and none at 5.25 Å", "energy_meV_per_magnetic_atom": -27}, {"order": "spins opposed in 2/3 of the Gd–Gd pairs at 3.87 Å, none at 4.45 Å and 2/3 at 5.25 Å", "energy_meV_per_magnetic_atom": -26}, {"order": "parallel spins", "energy_meV_per_magnetic_atom": 0}]}, "ground_state": {"method": "r²SCAN", "program": "dft", "energy_above_hull_meV_per_atom": 22}, "notes_on_the_results": {"notes": ["By their coarse meshes of k-points, the list's energies can be several meV off.", "The magnetic order is undecided, since the lowest states are too close to rank with confidence. One of them has a net moment of 7.3 μB per formula unit, and the values are for another. Spins are opposed in 1/3 of the Gd–Gd pairs at 3.88 Å and in all at 4.43 Å.", "This is the lowest state found from nine collinear starts. The list's distances and energies, per Gd, are from rougher runs with fewer k-points, on the structure relaxed from parallel spins. With the two compared states relaxed and with the full k-points, this state lies 36 meV per Gd below parallel spins. The list leaves out further states, from −22 up.", "In its magnetic order, a distortion shifts atoms by up to 0.01 Å, which is averaged out in the structure that is given."]}}